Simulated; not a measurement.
{"formula": "Zr3Cu", "space_group": "P4/mmm", "property": "surface energy and work function", "of": {"face": "(1 0 0)", "terminations": ["ZrCu, with 2 Zr at 1.60 Å beneath it as cut", "2 Zr, with ZrCu at 1.59 Å beneath it as cut"]}, "method": {"name": "r²SCAN on a slab", "program": "dft", "known_error": "In our r²SCAN tests, work functions were 0.2 eV too low on average and up to 0.7 (37 faces of 16 crystals), and five elements' mean surface energies within 21% of measurement; compounds' are untested."}, "notes": ["The surface stress is rough: in our test on one face of a metal, it went from 0.8 to 1.9 N/m with the mesh and the thickness.", "The cut breaks 27.6 Zr–Zr (3.18 to 3.19 Å), 15.8 Zr–Cu (2.85 Å) and 3.9 Cu–Cu (3.19 Å) bonds per nm², for the two new faces together.", "The slab's two sides differ, so its energy and stress are their means, and any pair of numbers is in the order of the terminations.", "The slab is bare and stoichiometric. A learned potential (PET-OMat) chose its cut and starting positions, from which r²SCAN relaxed it, with its middle held. A reconstruction may have been missed, and no other thickness was tried."], "structure": {"cell": {"a": 3.19, "c": 7.958}, "sites": [["Zr", "1a", 0, 0, 0], ["Zr", "2h", 0.5, 0.5, 0.281], ["Cu", "1b", 0, 0, 0.5]], "relaxed_in": "r²SCAN", "starting_structure": "a calculated one from the Alexandria database", "slab": {"atoms": 20, "thickness_A": 16.0, "surface_cell": {"a": 3.19, "b": 7.96, "gamma": 90.0}}}, "values": {"mean_surface_energy_J_per_m2": 1.92, "work_function_eV": [3.49, 3.28], "mean_tensile_surface_stress_averaged_over_directions_N_per_m": 2.2, "outer_atoms_move_out_from_slab_middle_A": [{"Zr": -0.11, "Cu": -0.13}, {"Zr": -0.07}]}, "ground_state": {"method": "r²SCAN", "program": "dft", "energy_above_hull_meV_per_atom": 25, "magnetic_order": "none"}, "notes_on_the_results": {"notes": ["Another cut of this face gives 1.99 J/m²."]}, "run_times": {"this_property": ["The learned potential PET-OMat, first guess at the structure, which DFT may not use (4 atoms): 9 s on 4 vCPUs (AMD EPYC).", "The learned potential PET-OMat, screening and relaxations of candidate slabs, 3 runs (at most 112 atoms): from 33 s (1 face) to 3.9 min (14 faces) on 16 vCPUs (AMD EPYC), summing to 5.2 min.", "r²SCAN relaxation in a fixed cell, 3 runs (cell with vacuum): from 28 s (28 atoms, 40 k-points, 5 steps) to 1.7 min (20 atoms, 60 k-points, 6 steps) on 16 vCPUs, summing to 3.0 min.", "r²SCAN relaxation in a fixed cell, 2 runs (8 atoms, 144 k-points, cell with vacuum): 43 s (5 steps) and 46 s (4 steps) on 4 vCPUs (Intel Xeon).", "r²SCAN single point, 3 runs (cell with vacuum): from 28 s (20 atoms, 119 k-points) to 53 s (40 atoms, 68 k-points) on 16 vCPUs (AMD EPYC), summing to 1.9 min.", "r²SCAN single point, 6 runs: from 25 s (4 atoms, 2,601 k-points) to 65 s (8 atoms, 1,428 k-points) on 4 vCPUs, summing to 4.4 min.", "Together these used 3.1 vCPU-hours.", "These runs were for 5 cuts of its faces together."]}}